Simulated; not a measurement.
{"fragment": "C", "formula": "C", "covered_by": "O*, 8 in the cell, or 7.5 a nm²", "face": "Rh(211)", "about": "Part of a network of reactions for the thermal atomic layer deposition of Rh on itself. The slab was cut from the crystal at rev-vdW-DF2's lattice (a = 3.811 Å), and is 8.4 Å thick, with its lowest 50% of atoms held. It has (111) terraces three atoms wide, between (100) steps. In rev-vdW-DF2's tests of this slab with Cl, CO and an adatom, a finer k-mesh than the energies' moved an energy of adsorption by up to 0.02 eV (1.3%), a wider cell (where the site was the same) by 0.006 eV (0.4%), and more held layers by 0.03 eV (1.7%), where the percentages are of those energies' mean size. The clean slab has no moment in rev-vdW-DF2, but r²SCAN+rVV10 has a magnetic state that is 2 meV an atom lower, which isn't used.", "method": "Plane-wave PAW DFT in our DFT code. rev-vdW-DF2 made the structures and vibrations, from starts that learned potentials proposed, and r²SCAN+rVV10, optB88-vdW and RPBE are single points on those structures. optB88-vdW is close kin to rev-vdW-DF2, so their agreement shows little. RPBE has no dispersion, so it binds large fragments too weakly, to the slab and to each other. A star marks what is adsorbed. Energies are electronic, with no zero-point energy unless they say so. PET-MAD ran with D3 dispersion. The slab is Rh72, with its lowest 36 atoms held, in a cell of 1.07 nm² by 22.5 Å, with a dipole correction. Its k-mesh is 2×2 shifted for structures and 3×3 for energies, which are extrapolated from a Gaussian smearing of 0.2 eV. Each energy had a search for lower electronic states. rev-vdW-DF2's also tested for a magnet, and the other methods have spin only where it found one. In a bond or a structure the slab's atoms are marked (s) and the layer's (l), and z is from the slab's highest atom under the layer alone. Atoms count as bonded within 1.22 times the sum of their covalent radii plus 0.1 Å, and hollows of different stacking aren't told apart. Wavenumbers are with the slab held still, so by the reduced mass the stretch of a bond to one of its atoms is too low, by up to about half where that atom is much the lighter. The layer is held still too, so the stretch of a heavy atom's bond to one of its light atoms can be several times too low. The layer's copies are spectators, and whatever the equation names is added to them. Every structure has that same count, which stay whole on the slab but are arranged anew, and its energy is taken against the layer alone, as its own search arranged it, which needn't be the lowest way. What is added can squeeze the spectators into the rest of a small cell, which can cost more than on a wide face at this coverage. Only a metal atom that is added, bare or in a complex, may bond to spectators, and not if one of its ligands is their like. Any other bond to one counts as another species, and so as another step. Whether such a layer would form, or last at a process's temperature, isn't tested here.", "the_layer_alone_in_rev-vdW-DF2": {"copies_by_their_bonds": {"O to 3 Rh": 8}}, "known_errors": ["Against 9 binding energies of H, O and small molecules on Ru, Rh and Ir, derived from measurements, the mean absolute error was 0.33 eV (29% of the mean size) in rev-vdW-DF2, 0.49 (43%) in r²SCAN+rVV10, 0.33 (29%) in optB88-vdW and 0.29 (25%) in RPBE. In rev-vdW-DF2, all of them were too strong. RPBE's error is mostly that of NH₃ and two alkanes, which it binds too weakly or not at all. In rev-vdW-DF2, 7 differences between them of over 0.2 eV (0.61 on average) were 25% off, and 100% had the right sign. So rev-vdW-DF2 missed our pass mark (0.2 eV and 25%, with differences under 50% off and 85% right in sign). Trends between faces are barely tested. No measured case had a halogen, a precursor or a large ligand, or was on Mo or a compound.", "That check is of clean faces. Among spectators only two values were checked, water's binding among O on Ru and CO's barrier to burning among O on Rh (with 0.44 of a layer, against the measured 0.5), and the mean absolute error was 0.18 eV (20% of the mean size) in rev-vdW-DF2, 0.33 (37%) in r²SCAN+rVV10, 0.18 (21%) in optB88-vdW and 0.27 (30%) in RPBE. These are too few for a pass.", "A lower arrangement may exist. A fragment that is no step's reactant has seldom had such a start.", "Of 161 random states and tops on covered faces, a search twice as long from another seed found one lower by over 0.1 eV for 29 (18%), by 1.12 eV at most, and only a higher one for 25. It found one for 1 of the 2 that had none.", "In 14 random cases with no spin in the narrower cells, VASP's r²SCAN+rVV10 gave the saddles' heights over their two ends within 0.008 eV of this program's on average (1.0% of their mean size), and 0.04 eV at worst."], "search": "The learned potential PET-MAD relaxed 68 starts, and then 32 changes to the lowest. Some were set aside, as a spectator rose out of contact with the slab (8 starts). Another learned potential relaxed the lowest again. DFT relaxed 4 of the proposed structures.", "reaction": "CH4(g) → C* + 2 H2(g)", "its_energy_eV": {"covered": {"rev-vdW-DF2": 1.36, "r²SCAN+rVV10": 1.45, "optB88-vdW": 1.54, "RPBE": 1.6, "range": "0.24 eV, 16% of their mean size (0.18 eV without RPBE)", "signs": "agree"}, "clean": {"rev-vdW-DF2": 0.93, "r²SCAN+rVV10": 0.93, "optB88-vdW": 1.07, "RPBE": 1.34}}, "rise_from_the_clean_face_eV": {"rev-vdW-DF2": 0.43, "r²SCAN+rVV10": 0.52, "optB88-vdW": 0.47, "RPBE": 0.26, "range": "0.26 eV, 62% of their mean size (0.09 eV without RPBE)", "signs": "agree"}, "in_rev-vdW-DF2": {"bonded": "C to 5 Rh", "bonded_on_the_clean_face": "C to 5 Rh", "bonds_to_the_slab_Å": {"C1–Rh(s)": [1.94, 1.95, 1.96, 2.0, 2.18]}, "bader_charge_e": -0.55, "work_function_eV": {"the_layer_alone": 5.71, "with_it": 6.0}, "wavenumbers_cm-1": "268 590 648", "to_the_nearest_spectators_Å": ["C1–O(l) 3.33", "C1–O(l) 3.62", "C1–O(l) 3.89"], "structure_Å": "C1 0.00 0.00 -0.67; Rh(s) -0.81 -0.94 -2.47; Rh(s) -0.44 1.68 -1.65; Rh(s) 1.66 -0.09 -1.68; Rh(s) 0.28 -1.78 0.05; Rh(s) -1.88 -0.02 -0.15; O(l) 1.79 -2.14 1.15; O(l) -1.02 -3.23 0.59; O(l) -3.56 0.04 0.90"}, "run_times": ["a search for a fragment's layers with the learned potential PET-MAD (97 atoms): 5,657 s on 16 vCPUs (AMD EPYC).", "anneals by molecular dynamics, and relaxations with a learned potential, and not DFT (80 atoms): 47 s on one shared H100.", "relaxations with a learned potential, and not DFT, 2 runs (80 to 81 atoms): 1 s each on one shared H100.", "rev-vdW-DF2 relaxation of a slab in our DFT code, 9 runs (80 to 81 atoms): 72 to 207 s each on 16 vCPUs (AMD EPYC, Intel Xeon).", "rev-vdW-DF2 single point on a slab in our DFT code, with a search for lower electronic states, 4 runs (80 to 81 atoms): 35 to 693 s each on 16 vCPUs (AMD EPYC, Intel Xeon).", "a search for a fragment's poses with the learned potential PET-MAD (73 atoms): 63 s on 16 vCPUs (AMD EPYC).", "a search for a fragment's poses among spectators with the learned potential PET-MAD (81 atoms): 344 s on 16 vCPUs (Intel Xeon).", "r²SCAN+rVV10 single point on a slab in our DFT code, with a search for lower electronic states, 2 runs (80 to 81 atoms): 164 to 329 s each on 16 vCPUs (AMD EPYC, Intel Xeon).", "optB88-vdW single point on a slab in our DFT code, with a search for lower electronic states, 2 runs (80 to 81 atoms): 43 to 132 s each on 16 vCPUs (AMD EPYC, Intel Xeon).", "RPBE single point on a slab in our DFT code, with a search for lower electronic states, 2 runs (80 to 81 atoms): 53 to 87 s each on 16 vCPUs (AMD EPYC).", "rev-vdW-DF2 force constants of an adsorbate by finite differences in our DFT code (81 atoms): 142 s on 16 vCPUs (AMD EPYC)."]}